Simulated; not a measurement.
{"formula": "Ni5Ir2GaSi2", "space_group": "P4/mbm", "property": "orbital make-up of the electronic states", "method": {"name": "r²SCAN, with Löwdin's projections of the states", "program": "our DFT code", "known_error": "In our tests on 61 crystals, our DFT code and VASP agreed within 0.05 eV on a centre and 1 point on a share nine times in ten, but another choice of orbitals often changes a share by 10 to 60% of itself, and typically moves a centre by 0.1 eV, or by 0.3 for an early metal's d and 0.7 for a metal's p."}, "notes": ["Our DFT code projects the states on free atoms' orbitals, made orthogonal by Löwdin's method, and our own script averages over energy, so counts and shares are approximate.", "A shell's centre is the mean energy of the middle 80% of its filled states, over all its element's atoms, and its marks are the means around their 10% and 90% points. Its count includes its share of the bonds, so a formally empty shell has one too.", "Energies are from the Fermi level, and states are counted down to −12 eV, or −17 for Ga 4s, Ga 4p and Si 3p. A shell may have gaps between its marks, so its centre is a mean and needn't be a level. Weight in a distant band can pull a mark far out, and the centre too.", "Densities of states are of both spins, and are converged to about 5%, except beside narrow peaks and in dips. Those at the Fermi level are averaged over about 0.1 eV, so beside a steep edge they take in its tail.", "The rest of the states lies in shells that aren't named, such as most elements' outer s, or in no orbital, as between the atoms. Most metals' empty p shells aren't projected on, so their neighbours' counts and shares take in part of that weight.", "These states are calculated without spin–orbit coupling, which would split Ir 5d."], "caution": "The crystal's structure or ground state is in some doubt; see the notes after the results.", "values": {"filled_shells": {"Ni 3d": {"electrons_per_atom": 8.9, "centre_eV": -2.09, "lower_mark_eV": -4.2, "upper_mark_eV": -0.6}, "Ir 5d": {"electrons_per_atom": 8.1, "centre_eV": -3.21, "lower_mark_eV": -6.0, "upper_mark_eV": -0.8}, "Ga 4s": {"electrons_per_atom": 1.3, "centre_eV": -7.29, "lower_mark_eV": -9.7, "upper_mark_eV": -2.7}, "Ga 4p": {"electrons_per_atom": 2.4, "centre_eV": -4.34, "lower_mark_eV": -8.3, "upper_mark_eV": -1.5}, "Si 3p": {"electrons_per_atom": 2.9, "centre_eV": -5.41, "lower_mark_eV": -8.3, "upper_mark_eV": -2.2}}, "states_at_the_fermi_level_per_eV_per_atom": 0.7, "mean_states_per_eV_per_atom_in_ranges_from_the_fermi_level": {"−1.5 to 0 eV": 1.35, "−0.3 to 0 eV": 0.86, "0 to 0.3 eV": 0.47, "0 to 1.5 eV": 0.39}, "shares_at_the_fermi_level_percent": {"Ni 3d": 65, "Ir 5d": 24, "Si 3p": 3, "Ga 4p": 3, "Ga 4s": 1, "the rest": 4}, "states_at_the_fermi_level_per_eV_per_atom_of_its_element": {"Ni 3d": 0.91, "Ir 5d": 0.84, "Ga 4s": 0.044, "Ga 4p": 0.22, "Si 3p": 0.12}}, "structure": {"cell": {"a": 8.115, "c": 3.605}, "sites": [["Ni", "2c", 0, 0.5, 0.5], ["Ni", "8j", 0.0708, 0.2026, 0.5], ["Ir", "4g", 0.1695, 0.6695, 0], ["Ga", "2a", 0, 0, 0], ["Si", "4g", 0.3745, 0.8745, 0]], "relaxed_in": "r²SCAN", "starting_structure": "a calculated one from the Alexandria database"}, "ground_state": {"method": "r²SCAN", "program": "our DFT code", "energy_above_hull_meV_per_atom": 81, "magnetic_order": "ferromagnetic", "kind_of_order_is_decided_in_this_method": false}, "notes_on_the_results": {"notes": ["Within 1.5 eV of the Fermi level the density of states, per eV and atom and averaged over about 0.1 eV, is highest (2.25) at the lower end of that range. Within 1.5 eV of the Fermi level it is lowest (0.29) at +1.25 eV.", "The remaining notes are on the crystal's structure and ground state.", "The magnetic order is undecided, since the lowest states are too close to rank with confidence. DFT often gives a metal weak moments that the real one lacks, so this one's may not be real."]}, "run_times": {"this_property": ["Our DFT code, r²SCAN single point with density of states (20 atoms, 250 k-points, 1,152-point k-mesh for the density of states, spin-polarised): 4.5 min on 16 vCPUs (Intel Xeon)."]}}